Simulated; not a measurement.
{"formula": "Cu2SiS3", "space_group": "Cc", "property": "point defect", "of": {"defect": "interstitial Si"}, "method": {"name": "r²SCAN supercell at one k-point, searched from several starting structures in PBEsol, corrected for its size, and set against HSE06's band edges", "program": "VASP 6.6.1, with our DFT code for the band edges and the permittivity, and pydefect 0.10.1 for the correction", "known_error": "This sort of defect wasn't checked systematically, but donors' levels deeper than 0.1 eV were 0.4 eV from measured ones on average, and anion vacancies' 0.6 eV; formation energies were 0.5 eV off for Schottky and Frenkel pairs, nearly all in halides, and a like calculation of neutral oxygen vacancies was 0.8 eV off."}, "notes": ["Charges from +4 to −4 were calculated, in a supercell of 48 atoms whose images lie 9.6 Å apart. There, at one mean-value k-point, away from Γ, VASP relaxed 29 defect structures with PBEsol, and then, with r²SCAN, the best at each charge that the defect held. A relaxation stops, often at its first step in the second functional, once it is predicted to gain under 4 meV more in the first or 8 meV in the second, and that gain is counted. One that runs out of steps may have up to 50 meV left. The size correction (after Kumagai and Oba) uses a static permittivity of 9.0 to 10.7 by axis.", "Each charge's spin was chosen in PBEsol, at a k-point that splits degenerate levels, so a higher one may be the true one. Only its likeliest places were calculated, so a lower one may have been missed. Only the nearest neighbours are listed, so longer bonds may be left out.", "The remaining notes are on the crystal's structure and ground state.", "r²SCAN puts Cu's and Ag's filled d levels too high, so such a compound's gap is typically 0.6 to 1.1 eV too narrow, and can close."], "caution": "Some of these results are doubtful; see the notes after them.", "values": {"stable_charges": null, "transition_levels": null, "formation_energy_with_fermi_level_at_valence_band_top_eV": null, "formation_energy_with_fermi_level_in_mid_gap_eV": null}, "structure": {"cell": {"a": 6.308, "b": 11.103, "c": 6.288, "beta": 108.32}, "sites": [["Cu", "4a", 0, 0.0875, 0], ["Cu", "4a", 0, 0.2549, 0.4969], ["Si", "4a", 0.0215, 0.4152, 0.0197], ["S", "4a", 0.3716, 0.4158, 0.1168], ["S", "4a", 0.3821, 0.2387, 0.6171], ["S", "4a", 0.387, 0.0758, 0.1442]], "relaxed_in": "r²SCAN", "starting_structure": "a calculated one from the Materials Project"}, "ground_state": {"method": "r²SCAN", "program": "our DFT code", "energy_above_hull_meV_per_atom": 6, "magnetic_order": "none"}, "notes_on_the_results": {"notes": ["The band edges are HSE06's, by our DFT code, 2.5 eV apart. Aligned by the mean electrostatic potential, HSE06's valence-band top lies 0.72 eV below r²SCAN's, and its conduction-band bottom 0.11 eV above r²SCAN's, whose gap is 1.63 eV with the supercell's settings. Unless it is said below, a deep level stays put while those edges move, so its depth changes by that edge's shift.", "The defect's levels aren't settled, since at a charge of −4 the whole cell rearranged. Started from the same rearrangement, the perfect supercell gains nothing that matters in PBEsol, so the rearrangement is the defect's own, and reaches too far for this cell.", "The study goes on without counting those runs of the defect, so none of the numbers below is settled. That leaves no calculated state at a charge of −4, though one there may be stable. It may lie far lower, so any formation energy below may be far too high, and any charge beyond those that were calculated is a guess. As the Fermi level rises through the gap, the defect's charge goes from +2 to +1, then 0, then −1, then −2. (+2/+1) lies 0.56 eV above the valence-band top and 1.89 eV below the conduction-band bottom. (+1/0) lies 0.88 eV above the valence-band top and 1.57 eV below the conduction-band bottom. (0/−1) lies 1.69 eV above the valence-band top and 0.77 eV below the conduction-band bottom. (−1/−2) lies 1.82 eV above the valence-band top and 0.63 eV below the conduction-band bottom.", "At a charge of +2, it has 3 Cu at 2.30 to 2.34 Å, 3 S at 2.41 to 2.63 Å and 1 Si at 2.56 Å. At a charge of +1, with one unpaired electron and 56% of the atoms' spin on two Si and three Cu, it has 1 S at 2.22 Å, 1 Si at 2.25 Å and 3 Cu at 2.34 to 2.51 Å, and one S atom has moved 0.8 Å away from it. At a charge of 0, it has 1 S at 2.21 Å, 1 Si at 2.23 Å and 3 Cu at 2.43 to 2.48 Å, and one S atom has moved 0.8 Å away from it. At a charge of −1, with one unpaired electron and 40% of the atoms' spin on one Si and one Cu, it has 1 S at 2.16 Å, 1 Si at 2.22 Å and 3 Cu at 2.35 to 2.52 Å, and one Cu atom has moved 1.3 Å towards it. At a charge of −2, it has 1 S at 2.12 Å and 3 Si at 2.21 to 2.48 Å, and one Si atom has moved 1.4 Å towards it.", "Formation energy, not settled: 3.86 eV with the Fermi level in mid-gap (2.42 eV at the valence-band top and 2.46 eV at the conduction-band bottom), under the conditions of growth that favour the defect most, with a chemical potential, counted from the element at 0 K, of −0.28 eV for Si, in equilibrium with solid Cu₄Si from our own calculations and solid SiS₂ from the Materials Project. These energies put the crystal 6 meV per atom above its competing phases of other formulas, which is within the functional's error, so it is taken as level with them, which narrows the chemical potentials' range or fixes them.", "At a charge of +1 the defect can capture an electron from the conduction-band bottom, which frees 1.57 eV. Its luminescence isn't settled, since its levels aren't, so these numbers are only for information. The atoms then move, by 3.1 amu^½ Å in mass-weighted distance, and give 0.19 eV to phonons, so the emission peaks at 1.38 eV. Of that relaxation, 0.04 eV is the correction for the cell's size, mostly for the ions' polarisation beyond it. The motion and its forces are only those within the cell. By the forces that set off that motion, the phonons' mean energy is 31 meV, and so the Huang–Rhys factor is 6.2. That makes the band 0.18 eV wide at half its height in the cold, and 0.25 eV at 300 K. The two states' parabolas cross 2.5 eV up, which is the classical barrier to capture without light. Any error in HSE06's gap passes into these energies.", "At a charge of −2 and −4 at least one starting structure didn't settle, or rearranged the whole cell, and is left out.", "These further numbers aren't settled. A state at a charge of −4 isn't counted, since the whole cell rearranged. If it is counted, then by r²SCAN's own states, at +4, +3, +2, +1, 0, −1, −2, −3 and −4, the uncounted state at a charge of −4 misses being stable by 0.55 eV."]}, "run_times": {"this_property": ["Our DFT code, r²SCAN single point (12 atoms, 45 k-points): 6 s on 4 vCPUs (AMD EPYC 9R45).", "Our DFT code, HSE06 single point with band energies (12 atoms, 45 k-points, bands at 4 k-points): 86 s on 16 vCPUs (AMD EPYC).", "Our DFT code, r²SCAN single point with band energies (12 atoms, 108 k-points, bands at 4 k-points): 20 s on 4 vCPUs (AMD EPYC).", "Our DFT code, r²SCAN DFPT Γ-point phonons, permittivity and Born charges with their ground state (12 atoms, 80 k-points, further k-points of its own for the field's response): 86 s on 16 vCPUs (AMD EPYC).", "pydefect, finite-size charge corrections, 33 runs: 2 to 4 s each on 4 vCPUs (AMD EPYC), summing to 83 s.", "Its runs, timed or not, include those on the perfect crystal, and any on an element, but not those behind its hull of competing phases."]}}